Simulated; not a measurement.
{"formula": "SrIn6", "space_group": "P4/nbm", "property": "electron–phonon coupling and superconductivity", "method": {"name": "An attempt at harmonic phonons and their coupling to the electrons by linear response in r²SCAN, without spin–orbit coupling, and then at the isotropic Eliashberg equations, with an assumed μ* of 0.13, the conventional value (arXiv:cond-mat/9604124), which we take at the phonons' root mean square energy", "program": "dft", "known_error": "In our tests, several metals that have been made had an imaginary phonon in PBEsol, and of the 48 that didn't, three had one in r²SCAN."}, "notes": ["The DFT code relaxed the crystal again in r²SCAN, where its volume is the same. Linear response gave its harmonic phonons and their coupling to the electrons, on a mesh that stands for a supercell 13 Å wide. The electrons' smearing of 0.4 eV, with which the phonons were calculated, can hide a weak charge-density wave. For the sums over the Fermi surface, the phonons and their coupling were interpolated onto a much denser mesh."], "caution": "Some of these results are doubtful; see the notes after them.", "values": {"electron_phonon_coupling_lambda": null, "superconducting_temperature_K": null}, "structure": {"origin_choice": 2, "cell": {"a": 6.746, "c": 8.718}, "sites": [["Sr", "2c", 0.75, 0.25, 0], ["In", "4g", 0.25, 0.25, 0.163], ["In", "8m", 0.0698, 0.9302, 0.3534]], "relaxed_in": "r²SCAN", "starting_structure": "a calculated one from the Alexandria database"}, "ground_state": {"method": "r²SCAN", "program": "dft", "energy_above_hull_meV_per_atom": 0, "magnetic_order": "none"}, "notes_on_the_results": {"notes": ["No value is given. Its phonons are real at the calculated wavevectors but come out imaginary between them, as they do in a crystal that is nearly unstable, or on a mesh that is too coarse. There were 2 runs, in which the phonons' mesh, the k-points and the Fermi surface's mesh stood for supercells of the following widths. At 13, 39 and 103 Å, a calculated phonon was imaginary, at 0.8i meV. At 13, 52 and 103 Å, some phonons came out imaginary between the calculated wavevectors, and λ was 1.37. No larger mesh was tried, by our limits on a calculation's memory and time.", "The run's numbers follow all the same. They may be far off.", "Coupling: λ = 1.37, with 0.40 states per eV per atom at r²SCAN's Fermi level. The density of states is averaged over much less than 0.1 eV, and a mean over that range differs from it. The phonons that couple have a logarithmic mean of 4.0 meV and a root mean square of 6.5 meV, so λ⟨ω²⟩ = 58 meV². That product goes inversely as the mass of the atoms that move, so it weighs light atoms most, and compares the strength of scattering only between crystals of like masses. The highest phonon is 20.4 meV.", "Phonons under 3.6 meV give half of λ. Phonons this soft may be real, or too soft. In our test, r²SCAN gave Cd such phonons, and over twice its measured λ. By wavevector, the 37% of the zone that couples most strongly gives half. The three lowest of the 42 branches give 40%. By the atoms that move, Sr gives 0.07 and In gives 1.30.", "Transition: the isotropic Eliashberg equations give 4.5 K with an assumed repulsion of μ* = 0.13 at the phonons' root mean square energy, 5.2 K with 0.10 and 3.9 K with 0.16. McMillan's formula gives 4.4 K, and Allen and Dynes's 4.9 K.", "The anisotropic equations, which let the gap vary over the Fermi surface as it can in a clean crystal, and follow the density of states away from the Fermi level, give 4.9 K. At a quarter of that temperature, the middle 90% of the states at the Fermi level have gaps of 0.49 to 1.07 meV, a spread of 69% of their mean.", "The coupling makes the electrons 1 + λ = 2.37 times as heavy, and with that their heat capacity over the temperature is γ = 15.68 mJ/(mol K²) per formula unit. The bands alone give a plasma energy of E = 3.8 eV and a Fermi speed of v = 0.62 × 10⁶ m/s, in the mean over directions. Without defects, the London penetration depth is then ħc√(1 + λ)/E = 80 nm. Mitrović's fit gives a superconducting gap of Δ = 0.825 meV for the isotropic transition, and so a coherence length of ħv/(πΔ(1 + λ)) = 66.6 nm.", "With an eighth of the points on the mesh for the Fermi surface, λ comes out 1% lower, and the transition within 0.1 K. The full mesh's density of states is within 3% of the converged one. These numbers are from the run at 13, 52 and 103 Å. At q = (0, 0, 0.5), q = (0.5, 0, 0) and q = (0.5, 0.5, 0.5) in the reciprocal axes of the cell that is given, where a distortion would double the primitive cell, the phonons are merely interpolated, so an instability there could be missed. The usual correction of the interpolated phonons, from a finer mesh of k-points, couldn't be had, so they are interpolated plainly, which can put λ a fifth or more off.", "Its λ is over 1.3, and one so large is often overstated. In our test, three compounds with one got about two to four times the λ that measurements give."]}, "run_times": {"this_property": ["r²SCAN single point, 2 runs (14 atoms): 11 s (36 k-points) and 25 s (216 k-points) on 4 vCPUs (Intel Xeon).", "r²SCAN relaxation (14 atoms, 96 k-points, 2 steps): 12 s on 16 vCPUs (Intel Xeon).", "r²SCAN DFPT electron–phonon coupling with its ground state, Boltzmann resistivity and Eliashberg equations, completed despite an imaginary phonon (14 atoms, 108 k-points, 4-point q-mesh, 2,048-point fine k- and q-mesh): 1.9 h on 60 vCPUs (Intel Xeon).", "r²SCAN DFPT electron–phonon coupling with its ground state, Boltzmann resistivity and Eliashberg equations (14 atoms, 256 k-points, 4-point q-mesh, 2,048-point fine k- and q-mesh): 1.8 h on 60 vCPUs (Intel Xeon).", "Together these used 225 vCPU-hours."]}}